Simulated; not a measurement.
{"formula": "ZrSn2F8", "space_group": "C2/m", "property": "orbital make-up of the electronic states", "method": {"name": "r²SCAN+rVV10, with Löwdin's projections of the states", "program": "our DFT code", "known_error": "In our tests on 61 crystals, our DFT code and VASP agreed within 0.05 eV on a centre and 1 point on a share nine times in ten, but another choice of orbitals often changes a share by 10 to 60% of itself, and typically moves a centre by 0.1 eV, or by 0.3 for an early metal's d and 0.7 for a metal's p."}, "notes": ["Our DFT code projects the states on free atoms' orbitals, made orthogonal by Löwdin's method, and our own script averages over energy, so counts and shares are approximate.", "A shell's centre is the mean energy of the middle 80% of its filled states, over all its element's atoms, and its marks are the means around their 10% and 90% points. Its count includes its share of the bonds, so a formally empty shell has one too.", "What a shell has below the lowest energy that is counted, as in the 2s bands of N, O and F, is left out, so its count can be short.", "Energies are from the valence-band top, and states are counted down to −12 eV, or −17 for Sn 5s. A shell may have gaps between its marks, so its centre is a mean and needn't be a level. Weight in a distant band can pull a mark far out, and the centre too.", "The shares of the highest filled and the lowest empty state are means over any states that are degenerate with them. Those within 0.3 eV can differ, since a flatter band nearby can outweigh that state.", "The rest of the states lies in shells that aren't named, such as most elements' outer s, or in no orbital, as between the atoms. Most metals' empty p shells aren't projected on, so their neighbours' counts and shares take in part of that weight.", "These states are calculated without spin–orbit coupling, which would split Sn 5p.", "The remaining notes are on the crystal's structure and ground state.", "The gap of a halide in r²SCAN+rVV10 is typically 25 to 35% too narrow, by our tests."], "structure": {"cell": {"a": 9.397, "b": 7.464, "c": 5.443, "beta": 105.57}, "sites": [["Zr", "2a", 0, 0, 0], ["Sn", "4i", 0.3627, 0, 0.6983], ["F", "4i", 0.1258, 0, 0.7521], ["F", "4i", 0.392, 0, 0.0919], ["F", "8j", 0.1265, 0.1933, 0.2102]], "relaxed_in": "r²SCAN+rVV10", "starting_structure": "a calculated one from the Alexandria database"}, "values": {"filled_shells": {"Zr 4d": {"electrons_per_atom": 1.5, "centre_eV": -5.38, "lower_mark_eV": -6.5, "upper_mark_eV": -4.0}, "Sn 5s": {"electrons_per_atom": 1.7, "centre_eV": -3.03, "lower_mark_eV": -7.4, "upper_mark_eV": -0.3}, "Sn 5p": {"electrons_per_atom": 0.8, "centre_eV": -3.69, "lower_mark_eV": -6.0, "upper_mark_eV": -0.3}, "F 2p": {"electrons_per_atom": 5.6, "centre_eV": -4.3, "lower_mark_eV": -6.0, "upper_mark_eV": -3.1}}, "shares_within_0.3_eV_of_the_valence_band_top_percent": {"Sn 5s": 54, "F 2p": 28, "Sn 5p": 14, "Zr 4d": 1, "the rest": 2}, "shares_within_0.3_eV_of_the_conduction_band_bottom_percent": {"Zr 4d": 68, "Sn 5p": 18, "F 2p": 10, "Sn 5s": 1, "the rest": 4}, "shares_of_the_highest_filled_state_percent": {"Sn 5s": 57, "F 2p": 29, "Sn 5p": 13, "the rest": 1}, "shares_of_the_lowest_empty_state_percent": {"Sn 5p": 48, "Zr 4d": 40, "F 2p": 3, "Sn 5s": 3, "the rest": 6}}, "ground_state": {"method": "r²SCAN+rVV10", "program": "our DFT code", "energy_above_hull_meV_per_atom": 50, "magnetic_order": "none"}, "run_times": {"this_property": ["Our DFT code, r²SCAN+rVV10 single point with density of states (11 atoms, 5×5×5 k-mesh, 1,100-point k-mesh for the density of states): 23 s on 16 vCPUs (AMD EPYC)."]}}